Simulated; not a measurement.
{"material": "I4/mcm Ir₃Si(001) on P6₃/mmc C(0001)", "family": "joints between two conductors", "design": {"substrate": "C P6_3/mmc", "film": "Ir3Si", "fit": 1}, "method": "One abrupt interface between two stoichiometric slabs in vacuum, at 0 K, with the film strained to the substrate. Indices are on the axes of each space group's standard setting. Each crystal was relaxed beforehand in r²SCAN+rVV10 in VASP. The learned potential PET-MAD ranked its faces and endings, and with D3 chose the arrangement, and but for magnetic metals and some other magnets set the film's thinning and inner displacements and each slab's far face, which DFT holds as they are. r²SCAN+rVV10 in our DFT code (PAW, 480 eV, dipole correction) relaxed up to 6 Å on each side of the interface, and the same atoms of each slab alone, for up to three pairs of endings. The values are those of the pair with the highest work of separation less the cost of its two cuts, which is the potential's less what the bare slabs gain in DFT.", "check_against_measurements": {"summary": "The works were compared with published values for 30 pairs. The 6 pairs of solid elements, whose values rest on estimated surface energies, were 0.27 J/m² off (root mean square), but the 24 of a metal on a carbide, nitride or boride, mostly measured as liquid drops and then raised by 28% (the median by which the solid metals' calculated surface energies exceed their liquids' measured surface tensions), were 1.3 J/m² too high on average, and their differences hardly beat predicting none (1.15 against 1.26 J/m²). The work functions of 41 faces, nearly all of elements, were 0.31 eV off, and 0.11 eV too low on average. Works between other compounds, and the distance, are unchecked. About a fifth of the library was added after this comparison: most of its magnets, ordered alloys and semimetals, every crystal of over 24 atoms, and those with Pr, Nd or a noble gas.", "properties": {"work of separation": {"bar": "missed, with an error in a change of 1.18 J/m², against a bar of 0.45 and 1.44 for predicting no change", "least_change_taken_as_resolved": "1.45 J/m²"}, "contact potential": {"bar": "missed, with an error in a change of 0.41 eV, against a bar of 0.30 and 0.82 for predicting no change", "least_change_taken_as_resolved": "0.45 eV"}}}, "warnings": ["Nothing tests how far the two crystals would react in time, or whether this interface could be grown. Other faces, endings or oxygen contents can give very different values."], "caution": "Some of these results are doubtful; see the notes after them.", "substrate": {"formula": "C", "space_group": "P6_3/mmc", "lattice_lengths_A": [2.456, 2.456, 6.64], "face": "(0001)", "cells_in_the_ending": 1, "outer_planes_before_relaxing": "C₂, C₂ at 3.3 Å", "bare_work_function_eV": 4.3}, "film": {"formula": "Ir3Si", "space_group": "I4/mcm", "lattice_lengths_A": [5.228, 5.228, 7.962], "face": "(001)", "cells_in_the_ending": 1, "outer_planes_before_relaxing": "Ir₄, Ir₂Si₂ at 2.0 Å", "on_the_relaxed_bare_face": "each element's outermost atom lies at a depth of 0.0 Å for Ir and 2.0 Å for Si", "note": "The lattice lengths are the unstrained crystal's, and the bare levels the strained film's.", "bare_work_function_eV": 5.42}, "fit": "3 cells of Ir₃Si(001) on 15 of C(0001), with [110] along [11-20], in 78.4 Å² and 192 atoms; the film is strained by −0.3% and −4.1% in the plane and +1.8% along its normal", "values": {"work_of_separation_J_per_m2": 0.58, "shortest_distance_across_A": 3.32, "contact_potential_eV": 1.12}, "standard_errors": {"contact_potential_eV": 0.18}, "definitions": {"work_of_separation_J_per_m2": "The energy to part the interface into two relaxed slabs, with the film still strained.", "shortest_distance_across_A": "The shortest distance between an atom of the substrate and one of the film.", "contact_potential_eV": "The film's work function less the substrate's, on the bare faces that join.", "standard_errors": "Rough allowances for tied endings, a field in a slab, charge in r²SCAN's bands or a semimetal's gap on the k-mesh. They aren't statistical, and leave out the method's own error."}, "search": ["the learned potential PET-MAD, with D3's dispersion, relaxed 32 placings of 2 pairs of endings, and has a work of separation of 0.36 J/m² for this one", "C ends, before relaxing and in one cell of its face, in C₂, C₂ at 3.3 Å", "Ir₃Si ends, before relaxing and in one cell of its face, in Ir₄, Ir₂Si₂ at 2.0 Å"], "other_endings": ["in the same DFT with Ir₃Si ending in Ir₂Si₂, Ir₄ at 2.0 Å, which ranks 0.09 J/m² behind: contact potential +0.56 eV and work of separation 0.48 J/m², with a bare work function of 4.86 eV for Ir₃Si and Ir–C nearest across (its joined cell's furthest atom, of Si, moved 0.27 Å)"], "bonding": "shortest distance across 3.32 Å (Ir–C, the film's atom first); contacts within 1.17 times their covalent radii and 0.7 Å of both atoms' shortest: none", "structure": {"cell_A": [[-7.368, 0.0, 0.0], [3.684, -10.635, 0.0], [0.0, 0.0, 38.4]], "symbols": "C C C C C C C C C C C C C C C C C C C C C C C C C C C C C C C C C C C C C C C C C C C C C C C C C C C C C C C C C C C C C C C C C C C C C C C C C C C C C C C C C C C C C C C C C C C C C C C C C C C C C C C C C C C C C C C C C C C C C C C C Ir Ir Si Si Ir Ir Ir Ir Ir Ir Si Si Ir Ir Ir Ir Ir Ir Si Si Ir Ir Ir Ir Ir Ir Si Si Ir Ir Ir Ir Ir Ir Si Si Ir Ir Ir Ir Ir Ir Si Si Ir Ir Ir Ir Ir Ir Si Si Ir Ir Ir Ir Ir Ir Si Si Ir Ir Ir Ir Ir Ir Si Si Ir Ir Ir Ir", "substrate_atoms": 120, "positions_from_the_learned_potential_A": [[-2.48, -8.51, 7.25], [-2.48, -7.09, 7.25], [-2.46, -8.51, 10.76], [-1.23, -7.8, 10.76], [-2.4, -8.51, 14.23], [-2.4, -7.1, 14.24], [-2.37, -8.53, 17.72], [-1.14, -7.82, 17.72], [-3.7, -6.39, 7.25], [-3.7, -4.97, 7.25], [-3.69, -6.38, 10.76], [-2.46, -5.67, 10.76], [-3.63, -6.39, 14.24], [-3.63, -4.97, 14.24], [-3.59, -6.4, 17.73], [-2.36, -5.69, 17.73], [-4.93, -4.26, 7.25], [-4.93, -2.84, 7.25], [-4.92, -4.26, 10.76], [-3.69, -3.55, 10.76], [-4.85, -4.25, 14.24], [-4.86, -2.84, 14.24], [-4.82, -4.27, 17.72], [-3.59, -3.56, 17.73], [-6.16, -2.13, 7.25], [-6.16, -0.71, 7.25], [-6.15, -2.13, 10.76], [-4.92, -1.42, 10.76], [-6.09, -2.13, 14.23], [-6.08, -0.72, 14.24], [-6.04, -2.15, 17.73], [-4.82, -1.44, 17.73], [-0.02, -8.51, 7.25], [-0.02, -7.09, 7.25], [-0.01, -8.51, 10.76], [1.22, -7.8, 10.76], [0.05, -8.51, 14.23], [0.06, -7.08, 14.23], [0.09, -8.53, 17.72], [1.32, -7.82, 17.72], [-1.25, -6.39, 7.25], [-1.25, -4.97, 7.25], [-1.23, -6.38, 10.76], [-0.01, -5.67, 10.76], [-1.18, -6.38, 14.24], [-1.17, -4.97, 14.23], [-1.13, -6.4, 17.73], [0.09, -5.69, 17.72], [-2.48, -4.26, 7.25], [-2.48, -2.84, 7.25], [-2.46, -4.26, 10.76], [-1.23, -3.55, 10.76], [-2.4, -4.26, 14.23], [-2.4, -2.84, 14.23], [-2.36, -4.27, 17.73], [-1.14, -3.56, 17.73], [-3.7, -2.13, 7.25], [-3.7, -0.71, 7.25], [-3.69, -2.13, 10.76], [-2.46, -1.42, 10.76], [-3.63, -2.13, 14.24], [-3.63, -0.71, 14.23], [-3.59, -2.15, 17.73], [-2.36, -1.44, 17.73], [-4.93, -0.0, 7.25], [-1.25, -9.22, 7.25], [-4.92, -0.0, 10.76], [-0.01, -9.93, 10.76], [-4.86, -0.0, 14.23], [-1.17, -9.22, 14.24], [-4.83, -0.02, 17.72], [0.09, -9.95, 17.73], [2.44, -8.51, 7.25], [2.44, -7.09, 7.25], [2.45, -8.51, 10.76], [-3.69, -7.8, 10.76], [2.51, -8.52, 14.24], [-4.86, -7.09, 14.24], [2.54, -8.53, 17.72], [-3.59, -7.82, 17.73], [1.21, -6.39, 7.25], [1.21, -4.97, 7.25], [1.22, -6.38, 10.76], [-4.92, -5.67, 10.76], [1.28, -6.38, 14.24], [1.28, -4.96, 14.23], [1.32, -6.4, 17.73], [-4.82, -5.69, 17.73], [-0.02, -4.26, 7.25], [-0.02, -2.84, 7.25], [-0.01, -4.26, 10.76], [1.22, -3.55, 10.76], [0.05, -4.26, 14.24], [0.05, -2.84, 14.24], [0.09, -4.27, 17.73], [-6.05, -3.56, 17.74], [-1.25, -2.13, 7.25], [-1.25, -0.71, 7.25], [-1.23, -2.13, 10.76], [-0.01, -1.42, 10.76], [-1.17, -2.13, 14.24], [-1.17, -0.71, 14.24], [-1.13, -2.14, 17.74], [0.1, -1.43, 17.73], [-2.48, -0.0, 7.25], [1.21, -9.22, 7.25], [-2.46, -0.0, 10.76], [2.45, -9.93, 10.76], [-2.4, -0.0, 14.23], [1.28, -9.22, 14.23], [-2.37, -0.02, 17.73], [2.54, -9.94, 17.72], [-0.02, -0.0, 7.25], [-3.7, -9.22, 7.25], [-0.01, -0.0, 10.76], [-2.46, -9.93, 10.76], [-7.31, -0.01, 14.24], [-3.63, -9.23, 14.23], [-7.28, -0.02, 17.73], [-2.37, -9.94, 17.73], [-2.66, -0.35, 31.08], [-6.35, -0.35, 31.08], [-0.82, -2.13, 31.15], [2.86, -9.22, 31.13], [-3.12, -2.12, 29.08], [1.48, -9.21, 29.07], [-0.82, -10.54, 29.05], [-0.82, -0.8, 29.05], [-6.35, -0.35, 27.06], [-2.66, -0.35, 27.06], [2.87, -9.22, 27.08], [-0.82, -2.13, 27.02], [0.57, -9.22, 25.03], [-2.21, -2.12, 25.04], [2.86, -10.54, 25.03], [-4.5, -0.8, 25.03], [-2.66, -0.36, 23.03], [-6.34, -0.35, 23.04], [-0.82, -2.14, 23.09], [2.87, -9.22, 23.0], [-3.16, -2.13, 21.03], [1.53, -9.22, 21.05], [-0.82, -10.51, 21.1], [-0.82, -0.84, 21.11], [-2.66, -7.44, 31.08], [1.02, -7.44, 31.08], [-0.82, -9.22, 31.15], [-0.82, -5.67, 31.13], [-3.12, -9.21, 29.08], [-2.2, -5.67, 29.07], [-4.5, -7.0, 29.05], [-0.82, -7.89, 29.05], [1.02, -7.44, 27.06], [-2.66, -7.44, 27.06], [-0.82, -5.67, 27.08], [-0.82, -9.22, 27.02], [-3.12, -5.67, 25.04], [-2.21, -9.21, 25.04], [-0.82, -7.0, 25.03], [-4.5, -7.89, 25.03], [-2.66, -7.45, 23.04], [1.03, -7.44, 23.04], [-0.82, -9.23, 23.08], [-0.81, -5.68, 23.0], [-3.16, -9.22, 21.04], [-2.16, -5.67, 21.05], [-4.5, -6.96, 21.1], [-0.82, -7.93, 21.11], [1.02, -3.89, 31.08], [-2.66, -3.9, 31.08], [-4.5, -5.67, 31.15], [-4.5, -2.13, 31.13], [0.57, -5.67, 29.08], [-5.89, -2.12, 29.07], [-0.82, -3.45, 29.05], [-4.5, -4.34, 29.05], [-2.66, -3.9, 27.06], [1.02, -3.9, 27.06], [-4.5, -2.13, 27.08], [-4.5, -5.67, 27.02], [0.57, -2.12, 25.04], [1.48, -5.67, 25.04], [-4.5, -3.45, 25.03], [-0.82, -4.35, 25.03], [1.02, -3.9, 23.04], [-2.66, -3.89, 23.04], [-4.5, -5.68, 23.09], [-4.5, -2.13, 23.0], [0.52, -5.67, 21.03], [-5.85, -2.13, 21.05], [-0.82, -3.42, 21.1], [-4.5, -4.38, 21.11]], "relaxed_positions_A": [[-2.48, -8.51, 7.25], [-2.48, -7.09, 7.25], [-2.46, -8.51, 10.76], [-1.23, -7.8, 10.76], [-2.42, -8.54, 14.18], [-2.41, -7.12, 14.18], [-2.39, -8.51, 17.59], [-1.16, -7.8, 17.59], [-3.7, -6.39, 7.25], [-3.7, -4.97, 7.25], [-3.69, -6.38, 10.76], [-2.46, -5.67, 10.76], [-3.64, -6.41, 14.18], [-3.64, -4.99, 14.18], [-3.62, -6.38, 17.58], [-2.39, -5.67, 17.6], [-4.93, -4.26, 7.25], [-4.93, -2.84, 7.25], [-4.92, -4.26, 10.76], [-3.69, -3.55, 10.76], [-4.87, -4.28, 14.18], [-4.87, -2.86, 14.19], [-4.85, -4.26, 17.59], [-3.62, -3.55, 17.6], [-6.16, -2.13, 7.25], [-6.16, -0.71, 7.25], [-6.15, -2.13, 10.76], [-4.92, -1.42, 10.76], [-6.1, -2.16, 14.18], [-6.1, -0.74, 14.18], [-6.08, -2.12, 17.6], [-4.85, -1.41, 17.6], [-0.02, -8.51, 7.25], [-0.02, -7.09, 7.25], [-0.01, -8.51, 10.76], [1.22, -7.8, 10.76], [0.04, -8.54, 14.18], [0.04, -7.12, 14.18], [0.07, -8.51, 17.57], [1.29, -7.8, 17.56], [-1.25, -6.39, 7.25], [-1.25, -4.97, 7.25], [-1.23, -6.38, 10.76], [-0.01, -5.67, 10.76], [-1.19, -6.41, 14.18], [-1.19, -4.99, 14.18], [-1.16, -6.38, 17.59], [0.07, -5.67, 17.59], [-2.48, -4.26, 7.25], [-2.48, -2.84, 7.25], [-2.46, -4.26, 10.76], [-1.23, -3.55, 10.76], [-2.41, -4.28, 14.19], [-2.41, -2.87, 14.19], [-2.39, -4.25, 17.59], [-1.16, -3.54, 17.59], [-3.7, -2.13, 7.25], [-3.7, -0.71, 7.25], [-3.69, -2.13, 10.76], [-2.46, -1.42, 10.76], [-3.64, -2.15, 14.18], [-3.64, -0.74, 14.18], [-3.62, -2.13, 17.59], [-2.39, -1.42, 17.58], [-4.93, -0.0, 7.25], [-1.25, -9.22, 7.25], [-4.92, -0.0, 10.76], [-0.01, -9.93, 10.76], [-4.87, -0.03, 14.18], [-1.19, -9.24, 14.18], [-4.85, 0.0, 17.6], [0.07, -9.93, 17.57], [2.44, -8.51, 7.25], [2.44, -7.09, 7.25], [2.45, -8.51, 10.76], [-3.69, -7.8, 10.76], [2.5, -8.54, 14.18], [-4.87, -7.12, 14.18], [2.52, -8.51, 17.56], [-3.62, -7.8, 17.58], [1.21, -6.39, 7.25], [1.21, -4.97, 7.25], [1.22, -6.38, 10.76], [-4.92, -5.67, 10.76], [1.27, -6.41, 14.18], [1.27, -4.99, 14.19], [1.29, -6.38, 17.57], [-4.85, -5.67, 17.58], [-0.02, -4.26, 7.25], [-0.02, -2.84, 7.25], [-0.01, -4.26, 10.76], [1.22, -3.55, 10.76], [0.04, -4.28, 14.18], [0.04, -2.87, 14.18], [0.07, -4.25, 17.59], [-6.07, -3.54, 17.59], [-1.25, -2.13, 7.25], [-1.25, -0.71, 7.25], [-1.23, -2.13, 10.76], [-0.01, -1.42, 10.76], [-1.19, -2.16, 14.18], [-1.19, -0.74, 14.18], [-1.16, -2.13, 17.58], [0.06, -1.41, 17.58], [-2.48, -0.0, 7.25], [1.21, -9.22, 7.25], [-2.46, -0.0, 10.76], [2.45, -9.93, 10.76], [-2.41, -0.03, 14.18], [1.27, -9.25, 14.18], [-2.39, -0.0, 17.56], [2.52, -9.93, 17.56], [-0.02, -0.0, 7.25], [-3.7, -9.22, 7.25], [-0.01, -0.0, 10.76], [-2.46, -9.93, 10.76], [-7.33, -0.03, 14.18], [-3.64, -9.25, 14.18], [-7.3, 0.0, 17.58], [-2.39, -9.92, 17.59], [-2.67, -0.35, 30.98], [-6.36, -0.35, 30.98], [-0.83, -2.13, 31.04], [2.85, -9.22, 31.02], [-3.13, -2.13, 28.97], [1.47, -9.22, 28.97], [-0.83, -10.55, 28.95], [-0.83, -0.8, 28.95], [-6.36, -0.35, 26.96], [-2.67, -0.36, 26.96], [2.85, -9.22, 26.98], [-0.83, -2.13, 26.92], [0.54, -9.22, 24.92], [-2.21, -2.13, 24.92], [2.85, -10.54, 24.92], [-4.52, -0.81, 24.93], [-2.68, -0.35, 22.91], [-6.35, -0.36, 22.9], [-0.84, -2.14, 22.93], [2.85, -9.22, 22.89], [-3.16, -2.11, 20.93], [1.52, -9.24, 20.92], [-0.85, -10.51, 20.93], [-0.8, -0.84, 20.95], [-2.67, -7.44, 30.98], [1.01, -7.44, 30.98], [-0.83, -9.22, 31.04], [-0.83, -5.68, 31.02], [-3.13, -9.22, 28.97], [-2.22, -5.67, 28.97], [-4.52, -7.0, 28.95], [-0.83, -7.89, 28.95], [1.01, -7.44, 26.96], [-2.67, -7.44, 26.96], [-0.83, -5.67, 26.98], [-0.83, -9.22, 26.92], [-3.15, -5.67, 24.92], [-2.2, -9.22, 24.92], [-0.83, -6.99, 24.92], [-4.52, -7.9, 24.93], [-2.67, -7.44, 22.91], [1.02, -7.45, 22.9], [-0.84, -9.22, 22.93], [-0.83, -5.67, 22.89], [-3.17, -9.2, 20.94], [-2.16, -5.7, 20.91], [-4.53, -6.97, 20.95], [-0.81, -7.94, 20.94], [1.01, -3.9, 30.98], [-2.67, -3.9, 30.98], [-4.51, -5.67, 31.04], [-4.52, -2.13, 31.02], [0.55, -5.67, 28.97], [-5.9, -2.13, 28.97], [-0.83, -3.46, 28.95], [-4.52, -4.34, 28.95], [-2.68, -3.9, 26.96], [1.01, -3.9, 26.96], [-4.51, -2.13, 26.98], [-4.51, -5.67, 26.92], [0.54, -2.13, 24.92], [1.48, -5.67, 24.92], [-4.52, -3.45, 24.92], [-0.84, -4.35, 24.92], [1.0, -3.89, 22.91], [-2.68, -3.91, 22.9], [-4.52, -5.67, 22.93], [-4.52, -2.13, 22.89], [0.52, -5.66, 20.93], [-5.85, -2.16, 20.91], [-0.84, -3.42, 20.93], [-4.48, -4.39, 20.94]], "largest_force_eV_per_A": 0.17}, "notes_on_the_results": {"warnings": ["C has few states at its Fermi level, which its faces, strain or doping can therefore move, and it's calculated without spin–orbit coupling. On this k-mesh its slab shows a gap of 0.36 eV, within which that level is unsure, and the standard errors allow half of it."]}, "run_times": ["structure search with the learned potential PET-MAD and D3 (192 atoms): 1,229 s on 16 vCPUs (AMD EPYC).", "r²SCAN+rVV10 relaxation of a slab in our DFT code, 5 runs (72 to 192 atoms): 61 to 954 s each on 16 vCPUs (AMD EPYC, Intel Xeon).", "r²SCAN+rVV10 single point of a slab in our DFT code, 4 runs (72 to 192 atoms): 126 to 542 s each on 60 vCPUs (AMD EPYC, Intel Xeon).", "r²SCAN+rVV10 single point of a slab in our DFT code (120 atoms): 117 s on 16 vCPUs (AMD EPYC)."]}